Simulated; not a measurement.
{"formula": "Ba4SbSe2Br", "space_group": "I4/mmm", "property": "relaxed structure and formation energy", "method": {"name": "r²SCAN+rVV10", "program": "dft"}, "notes": ["A learned potential took the relaxation's first steps, and DFT finished it. No distortion of lower symmetry was looked for, except any that an order of spins or orbitals brings, so the crystal may be unstable against one.", "The values with spin–orbit coupling rest on a further run, with no atom moved. All the others leave it out.", "The hull is built from a list of measured and predicted phases of these elements, in the same method. Most of those were relaxed by a learned potential and then loosely by DFT, which in a few left the potential's cell as it was.", "A label such as Ba1 counts that element's sites, in the structure's order.", "Our list of phases has no other structure of this formula, so none was compared.", "Without spin–orbit coupling, a narrow gap in r²SCAN+rVV10 of a compound of Sb, Te, Hg or Tl can be too wide as well as too narrow.", "With spin–orbit coupling a gap in r²SCAN+rVV10 is usually too narrow, so it needn't be nearer the real one than the gap without."], "structure": {"cell": {"a": 6.749, "c": 13.541}, "sites": [["Ba", "4c", 0, 0.5, 0], ["Ba", "4e", 0, 0, 0.2461], ["Sb", "2a", 0, 0, 0], ["Se", "4d", 0, 0.5, 0.25], ["Br", "2b", 0, 0, 0.5]], "relaxed_in": "r²SCAN+rVV10", "before_relaxation": {"source": "a calculated one from the Alexandria database", "space_group": "I4/mmm", "cell": {"a": 6.828, "c": 13.733}, "sites": [["Ba", "4c", 0, 0.5, 0], ["Ba", "4e", 0, 0, 0.2444], ["Sb", "2a", 0, 0, 0], ["Se", "4d", 0, 0.5, 0.25], ["Br", "2b", 0, 0, 0.5]]}}, "values": {"formation_energy_eV_per_atom": -2.075, "energy_above_hull_meV_per_atom": 34, "cohesive_energy_eV_per_atom": 4.4, "band_gap_eV": 0.75, "gap_is_direct": false, "least_direct_gap_eV": 0.78, "density_g_per_cm3": 4.89, "volume_Å3_per_atom": 38.55, "magnetic_order": "none", "formation_energy_with_spin_orbit_eV_per_atom": -2.075, "band_gap_with_spin_orbit_eV": 0.62, "least_direct_gap_with_spin_orbit_eV": 0.65, "dimensions_of_bonding": 3, "is_polar": false, "nearest_neighbours_Å": {"Ba–Sb": 3.33, "Ba–Br": 3.37, "Ba–Se": 3.37}, "neighbours": {"Ba1": "2 Sb at 3.37 Å, 2 Br at 3.37 Å and 2 Se at 3.39 Å", "Ba2": "1 Sb at 3.33 Å, 4 Se at 3.37 Å and 1 Br at 3.44 Å", "Sb": "6 Ba (2 at 3.33 and 4 at 3.37 Å) [octahedron]", "Se": "6 Ba (4 at 3.37 and 2 at 3.39 Å)", "Br": "6 Ba (4 at 3.37 and 2 at 3.44 Å)"}, "lowest_mixture_of_other_formulas": [{"formula": "BaSe", "space_group": "Fm-3m", "share_of_atoms": 0.5, "formation_energy_eV_per_atom": -2.395, "structure_is_from": "the Materials Project"}, {"formula": "Ba5Sb3Br", "space_group": "P6_3/mcm", "share_of_atoms": 0.375, "formation_energy_eV_per_atom": -1.577, "structure_is_by_analogy": true}, {"formula": "BaBr2", "space_group": "Pnma", "share_of_atoms": 0.125, "formation_energy_eV_per_atom": -2.556, "structure_is_from": "the Materials Project"}], "energy_above_that_mixture_meV_per_atom": 34}, "notes_on_the_results": {"notes": ["Through its 2 Se and 2 Br, Ba1 shares edges with 4 Ba, and corners with 12 Ba (Ba–Se/Br–Ba 89 to 180°). Through its 4 Se and 1 Br, Ba2 shares edges with 8 Ba, and corners with 9 Ba (Ba–Se/Br–Ba 89 to 180°). That count leaves out Sb.", "The formation energy is relative to bcc Ba, rhombohedral Sb, trigonal Se and solid Br₂.", "No moments survive from a start with parallel spins.", "The band gap is indirect, from the zone-boundary point k = (0, 0, 1) to Γ. The least direct gap lies at the zone-boundary point k = (0, 0, 1). Here k is in the reciprocal axes of the conventional cell."], "on_the_method": {"known_error": "On compounds with a large volume per atom in our tests, it missed measured formation enthalpies by 0.06 eV per atom and volumes by 1.7% on average. Its competing phases and elements may have used any of our builds. Put on one zero, their energies agreed within 0.13 meV per atom in nine of ten, but about one magnetic run in fifty ended in another state."}}, "run_times": {"relaxation_and_ground_state": ["The learned potential PET-MAD, first guess at the structure, which DFT may not use (8 atoms): 10 s on 4 vCPUs (AMD EPYC).", "r²SCAN+rVV10 single point, 2 runs (8 atoms): 13 s (36 k-points) and 18 s (32 k-points, spin-polarised) on 4 vCPUs (Intel Xeon).", "r²SCAN+rVV10 relaxation (8 atoms, 75 k-points, 5 steps): 25 s on 4 vCPUs (Intel Xeon).", "r²SCAN+rVV10 relaxation (8 atoms, 147 k-points, 2 steps): 7 s on 16 vCPUs (Intel Xeon).", "r²SCAN+rVV10 single point with band energies (8 atoms, 75 k-points, bands at 62 k-points): 11 s on 16 vCPUs (Intel Xeon).", "r²SCAN+rVV10 single point with band energies (8 atoms, 75 k-points, bands at 12 k-points): 18 s on 4 vCPUs (Intel Xeon).", "r²SCAN+rVV10+SOC single point with band energies, 2 runs (8 atoms, 36 k-points): 12 s (bands at 6 k-points) and 14 s (with a search for the band edges over many further k-points) on 16 vCPUs (Intel Xeon).", "Together these used 17 vCPU-minutes."]}}